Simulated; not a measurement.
{"formula": "MgSc2S4", "space_group": "Pnma", "property": "relaxed structure and formation energy", "method": {"name": "r²SCAN", "program": "dft", "known_error": "On compounds other than oxides and halides in our tests, it missed measured formation enthalpies by 0.06 eV per atom and volumes by 1.6% on average. Its competing phases and elements may have used any of our builds. Put on one zero, their energies agreed within 0.13 meV per atom in nine of ten, but about one magnetic run in fifty ended in another state."}, "notes": ["A learned potential took the relaxation's first steps, and DFT finished it. No distortion of lower symmetry was looked for, except any that an order of spins or orbitals brings, so the crystal may be unstable against one.", "The hull is built from a list of measured and predicted phases of these elements, in the same method. Most of those were relaxed by a learned potential and then loosely by DFT, which in a few left the potential's cell as it was.", "In our tests the cohesive energies of 22 transition metals missed by 0.4 eV per atom on average, and a compound carries its elements' errors in proportion.", "A label such as Sc1 counts that element's sites, in the structure's order.", "The formation energy is relative to hcp Mg, hcp Sc (ferromagnetic in r²SCAN, unlike the real metal; the moments lower that metal by about 40 meV per Sc atom) and orthorhombic S₈.", "The relaxed crystal is itself among the listed phases, one from the Materials Project.", "The gap in r²SCAN is typically 20 to 30% too narrow, by our tests."], "values": {"formation_energy_eV_per_atom": -1.998, "energy_above_hull_meV_per_atom": 65, "cohesive_energy_eV_per_atom": 5.08, "band_gap_eV": 2.08, "gap_is_direct": true, "least_direct_gap_eV": 2.08, "density_g_per_cm3": 2.7, "volume_Å3_per_atom": 21.34, "magnetic_order": "none", "dimensions_of_bonding": 3, "is_polar": false, "nearest_neighbours_Å": {"Mg–S": 2.37, "Sc–S": 2.52}, "neighbours": {"Mg": "4 S (1 at 2.37, 2 at 2.43 and 1 at 2.45 Å) [MgS₄, with angles of 97, 101, 114 and 121°]", "Sc1": "6 S (2 at 2.52 and 4 at 2.62 Å) [ScS₆ octahedron, angles 85 to 95°]", "Sc2": "6 S (2 at 2.58, 2 at 2.63 and 2 at 2.66 Å) [ScS₆ octahedron, angles 83 to 99°]", "S1": "1 Mg at 2.37 Å and 3 Sc (2 at 2.52 and 1 at 2.58 Å)", "S2": "1 Mg at 2.45 Å and 3 Sc (1 at 2.58 and 2 at 2.62 Å)", "S3": "1 Mg at 2.43 Å and 3 Sc (1 at 2.62, 1 at 2.63 and 1 at 2.66 Å)"}, "shortest_distances_of_other_pairs_Å": {"Mg–Sc": 3.43, "Sc–Sc": 3.71}, "lowest_mixture_of_other_formulas": [{"formula": "Sc2S3", "space_group": "Fddd", "share_of_atoms": 0.714, "formation_energy_eV_per_atom": -2.197, "structure_is_from": "the Materials Project"}, {"formula": "MgS", "space_group": "Fm-3m", "share_of_atoms": 0.286, "formation_energy_eV_per_atom": -1.677, "structure_is_from": "the Materials Project"}], "energy_above_that_mixture_meV_per_atom": 51}, "measured": ["Measured on Mg(ScS2)2 (Fd-3m): band gap 3.0 eV (powder, 300 K, optical).", "Measured on MgSc2S4 (Fd-3m): volume 21.43 Å³/atom (diffraction)."], "structure": {"cell": {"a": 12.757, "b": 7.43, "c": 6.304}, "sites": [["Mg", "4c", 0.0973, 0.25, 0.4222], ["Sc", "4a", 0, 0, 0], ["Sc", "4c", 0.2654, 0.25, 0.9966], ["S", "4c", 0.089, 0.25, 0.7976], ["S", "4c", 0.4249, 0.25, 0.2494], ["S", "8d", 0.1715, 0.5015, 0.2277]], "relaxed_in": "r²SCAN", "before_relaxation": {"source": "a calculated one from the Alexandria database", "space_group": "Pnma", "cell": {"a": 12.792, "b": 7.449, "c": 6.33}, "sites": [["Mg", "4c", 0.0971, 0.25, 0.4215], ["Sc", "4a", 0, 0, 0], ["Sc", "4c", 0.265, 0.25, 0.9975], ["S", "4c", 0.0891, 0.25, 0.7977], ["S", "4c", 0.4244, 0.25, 0.2507], ["S", "8d", 0.1718, 0.5021, 0.2268]]}}, "notes_on_the_results": {"notes": ["Through its 4 S, Mg shares edges with 3 Sc, and corners with 6 Sc. Through its 6 S, Sc1 shares edges with 2 Mg and 4 Sc, and corners with 2 Mg and 4 Sc (Sc–S–Sc 128 to 131°). Through its 6 S, Sc2 shares edges with 1 Mg and 2 Sc, and corners with 4 Mg and 8 Sc (Sc–S–Sc 128 to 135°).", "The crystal lies 65 meV per atom above another structure of this formula, a measured one (COD 1536490) in space group Fd-3m. That structure has a formation energy of −2.062 eV per atom and 21.7 Å³ per atom, and is listed with 14 atoms in its primitive cell. On its own mesh of k-points, that structure's gap is 2.0 eV in r²SCAN.", "No moments survive from a start with parallel spins.", "The band gap is direct, at Γ."]}, "run_times": {"relaxation_and_ground_state": ["The learned potential PET-MAD, first guess at the structure, which DFT may not use (28 atoms): 11 s on 4 vCPUs (Intel Xeon).", "r²SCAN single point (28 atoms, 18 k-points, spin-polarised): 49 s on 4 vCPUs (Intel Xeon).", "r²SCAN single point (28 atoms, 90 k-points): 29 s on 16 vCPUs (Intel Xeon).", "r²SCAN relaxation (28 atoms, 18 k-points, 5 steps): 10 s on 16 vCPUs (Intel Xeon).", "r²SCAN single point with band energies (28 atoms, 18 k-points, bands at 48 k-points): 22 s on 16 vCPUs (Intel Xeon).", "r²SCAN single point with band energies (28 atoms, 18 k-points, bands at 4 k-points): 25 s on 4 vCPUs (Intel Xeon).", "Together these used 22 vCPU-minutes."]}}